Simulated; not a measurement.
{"formula": "MnPd4Au7", "space_group": "P-1", "property": "relaxed structure and formation energy", "method": {"name": "r²SCAN", "program": "dft", "known_error": "On magnetic metals in our tests, it missed measured formation enthalpies by 0.08 eV per atom and volumes by 2% on average. Its competing phases and elements may have used any of our builds. Put on one zero, their energies agreed within 0.13 meV per atom in nine of ten, but about one magnetic run in fifty ended in another state."}, "notes": ["A learned potential took the relaxation's first steps, and DFT finished it. No distortion of lower symmetry was looked for, except any that an order of spins or orbitals brings, so the crystal may be unstable against one.", "The values with spin–orbit coupling rest on a further run, with no atom moved and the spins started along c. All the others leave it out.", "The hull is built from a list of measured and predicted phases of these elements, in the same method. Most of those were relaxed by a learned potential and then loosely by DFT, which in a few left the potential's cell as it was.", "In our tests the cohesive energies of 22 transition metals missed by 0.4 eV per atom on average, and a compound carries its elements' errors in proportion.", "The states at the Fermi level are averaged over about 0.1 eV.", "A label such as Pd1 counts that element's sites, in the structure's order.", "The formation energy is relative to antiferromagnetic δ-Mn (lower in r²SCAN than its usual form), fcc Pd (ferromagnetic in r²SCAN, unlike the real metal; the moments lower that metal by about 10 meV per Pd atom) and fcc Au.", "Our list of phases has no other structure of this formula, so none was compared.", "r²SCAN can give a metal moments that are too large, or that the real one lacks, and can choose the wrong order."], "structure": {"cell": {"a": 4.956, "b": 5.724, "c": 7.504, "alpha": 101.15, "beta": 109.03, "gamma": 90.12}, "sites": [["Mn", "1a", 0, 0, 0], ["Pd", "2i", -0.0003, 0.6726, 0.6729], ["Pd", "2i", 0.4946, 0.0804, 0.3294], ["Au", "1c", 0, 0.5, 0], ["Au", "2i", 0.0041, 0.8358, 0.3349], ["Au", "2i", 0.4926, 0.4166, 0.6616], ["Au", "2i", 0.4979, 0.7545, 0.9977]], "relaxed_in": "r²SCAN", "before_relaxation": {"source": "a calculated one from the Alexandria database", "space_group": "P-1", "cell": {"a": 5, "b": 5.773, "c": 7.577, "alpha": 101.23, "beta": 109.13, "gamma": 90.04}, "sites": [["Mn", "1a", 0, 0, 0], ["Pd", "2i", 0.0002, 0.6734, 0.6736], ["Pd", "2i", 0.4931, 0.0805, 0.3287], ["Au", "1c", 0, 0.5, 0], ["Au", "2i", 0.0045, 0.8356, 0.3349], ["Au", "2i", 0.4921, 0.4169, 0.6616], ["Au", "2i", 0.4986, 0.7548, 0.9982]]}}, "values": {"formation_energy_eV_per_atom": -0.179, "energy_above_hull_meV_per_atom": 21, "cohesive_energy_eV_per_atom": 3.81, "band_gap_eV": 0.0, "states_at_fermi_level_per_eV_per_atom": 0.35, "unenhanced_sommerfeld_coefficient_mJ_per_K2_per_mol_of_atoms": 0.82, "density_g_per_cm3": 15.68, "volume_Å3_per_atom": 16.41, "magnetic_order": "antiferromagnetic", "kind_of_order_is_decided_in_this_method": true, "net_moment_μB_per_formula_unit": 0.0, "formation_energy_with_spin_orbit_eV_per_atom": -0.187, "band_gap_with_spin_orbit_eV": 0.0, "states_at_fermi_level_with_spin_orbit_per_eV_per_atom": 0.36, "dimensions_of_bonding": 3, "is_polar": false, "nearest_neighbours_Å": {"Au–Au": 2.79, "Mn–Pd": 2.79, "Pd–Au": 2.81}, "neighbours": {"Mn": "4 Pd (2 at 2.79 and 2 at 2.82 Å) and 8 Au (2 at 2.84, 4 at 2.85 and 2 at 2.86 Å) [cuboctahedron]", "Pd1 and Pd2": "1 Mn at 2.79 to 2.82 Å, 8 Au at 2.81 to 2.90 Å and 3 Pd at 2.83 to 2.94 Å [cuboctahedron]", "Au1": "2 Pd at 2.82 Å, 8 Au at 2.85 to 2.89 Å and 2 Mn at 2.86 Å [cuboctahedron]", "Au2": "5 Au at 2.82 to 2.88 Å, 6 Pd at 2.82 to 2.90 Å and 1 Mn at 2.84 Å [cuboctahedron]", "Au3": "6 Au at 2.79 to 2.90 Å and 6 Pd at 2.83 to 2.88 Å [cuboctahedron]", "Au4": "7 Au at 2.80 to 2.92 Å, 3 Pd at 2.81 Å and 2 Mn at 2.85 Å [cuboctahedron]"}, "lowest_mixture_of_other_formulas": [{"formula": "Pd3Au8", "space_group": "C2/m", "share_of_atoms": 0.611, "formation_energy_eV_per_atom": -0.099, "structure_is_from": "Alexandria"}, {"formula": "Mn2Pd3Au3", "space_group": "Cmmm", "share_of_atoms": 0.222, "formation_energy_eV_per_atom": -0.396, "structure_is_from": "our own calculations"}, {"formula": "MnPd3Au2", "space_group": "Cmmm", "share_of_atoms": 0.167, "formation_energy_eV_per_atom": -0.315, "structure_is_by_analogy": true}], "energy_above_that_mixture_meV_per_atom": 21}, "run_times": {"relaxation_and_ground_state": ["The learned potential PET-OMat, first guess at the structure, which DFT may not use (12 atoms): 10 s on 4 vCPUs (AMD EPYC).", "r²SCAN single point (12 atoms, 48 k-points, spin-polarised): 37 s on 4 vCPUs (Intel Xeon).", "r²SCAN single point, 14 runs (spin-polarised): from 33 s (12 atoms, 240 k-points, light settings) to 2.2 min (12 atoms, 480 k-points) on 16 vCPUs, summing to 18 min.", "r²SCAN relaxation, 4 runs (spin-polarised): from 30 s (12 atoms, 216 k-points, 5 steps) to 5.1 min (24 atoms, 240 k-points, 4 steps) on 16 vCPUs, summing to 9.8 min.", "r²SCAN single point with band energies (24 atoms, 240 k-points, bands at 298 k-points, spin-polarised): 6.3 min on 16 vCPUs (Intel Xeon).", "r²SCAN single point with density of states (24 atoms, 64 k-points, 512-point k-mesh for the density of states, spin-polarised): 4.6 min on 16 vCPUs (Intel Xeon).", "r²SCAN+SOC single point with density of states (24 atoms, 64 k-points, 512-point k-mesh for the density of states): 13 min on 16 vCPUs (Intel Xeon).", "Together these used 14 vCPU-hours."]}}